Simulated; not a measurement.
{"formula": "NiSO4·H2O", "space_group": "C2/c", "property": "the elastic constants, and the bulk, shear and Young's moduli, in a hybrid", "method": {"name": "small strains in a hybrid, starting from the crystal as relaxed in B3LYP", "program": "dft", "run_in": "B3LYP", "as_run": ["The DFT code strained the relaxed crystal in B3LYP. Its stresses aren't corrected for its coarse k-mesh, since we make no such correction for a magnetic insulator."], "by_quantity": ["bulk modulus: B3LYP, Hill's mean"], "in_general": "The crystal is strained slightly along each independent direction, in the hybrid that relaxed it and its own magnetic order. Each cell's atoms are relaxed on a coarse k-mesh, and r²SCAN's change of stress on a fine one corrects for that, except in a magnetic or correlated insulator, or where a strain nearly closes r²SCAN's gap. The moduli are Hill's means at 0 K. The DFT code relaxes the crystal and each strained cell's atoms, and gives the stresses. Our own scripts combine them and fit the constants."}, "notes": ["The DFT code strained the relaxed crystal in B3LYP. Its stresses aren't corrected for its coarse k-mesh, since we make no such correction for a magnetic insulator."], "values": {"bulk_modulus_in_GPa": 61, "shear_modulus_in_GPa": 35, "Young's_modulus_in_GPa": 87}, "structure": {"cell": {"a": 6.823, "b": 7.771, "c": 7.532, "beta": 115.9}, "sites": [["Ni", "4c", 0.25, 0.25, 0], ["H", "8f", 0.0868, 0.0469, 0.705], ["S", "4e", 0, 0.4127, 0.25], ["O", "4e", 0, 0.8789, 0.25], ["O", "8f", 0.0224, 0.3046, 0.1], ["O", "8f", 0.1975, 0.4763, 0.8428]], "relaxed_in": "B3LYP", "starting_structure": "a measured one from the Crystallography Open Database"}, "notes_on_the_results": {"notes": ["Elastic constants in GPa (atoms relaxed under strains of about 1%, x along a and y in the plane of a and b): C₁₁ = 148, C₁₂ = 64.6, C₁₃ = 34.1, C₂₂ = 93.1, C₂₃ = 31.8, C₃₃ = 89.5, C₄₄ = 33.5, C₅₅ = 43.3, C₆₆ = 37.0, C₁₅ = −25.9, C₂₅ = −8.9, C₃₅ = −10.4, C₄₆ = 2.2.", "A polycrystal, by Hill's mean: bulk modulus 61.2 GPa, shear modulus 34.5 GPa, Young's modulus 87.2 GPa, Poisson's ratio 0.26."]}, "run_times": {"this_calculation": ["B3LYP relaxation in a fixed cell for the elastic constants, 9 runs (36 atoms, 8 k-points, spin-polarised): from 38 s (6 steps) to 76 s (8 steps) on 16 vCPUs, summing to 8.6 min."]}}